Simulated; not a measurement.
{"subject": "A step of wet etching: the Si–H bond of SiH(SiH₃)₂–H, attacked in water by HO₂⁻, keeping its O–O bond, with 3 further water molecules", "context": "The cluster is a free molecule that stands for one site of silicon, with no lattice to hold it. The etchant is met in the SC-1 clean. Clusters and etchants are crossed systematically, so this needn't be a workable etch, and one step's rate isn't a film's etch rate.", "cluster_smiles": "[SiH3][SiH:1]([SiH3])[H:2]", "etchant_smiles": "[O-:3]O", "numbered_atoms": "1 is the centre, 2 leaves it, and 3 or an atom like it attacks. Protons on N, O, S and halogens are free to move, so the names are of the starting forms.", "total_charge": -1, "method": {"search": "A learned potential (OrbMol-v2), with a correction for the solvent that we fitted to DFT, searched at random for the complexes, intermediates and saddles, with protons passing directly or by way of the other molecules. It kept only paths on which the named etchant breaks the named bond, though a water may bind the centre too, and which leave the cluster's other bonds whole. So an attack by another of the molecules, on another bond or on a capping group may be faster. Most of that search ran on a quicker network that we taught to copy the potential, which then refined the lowest. All structures are closed shells, so no path by way of radicals, or of the solid's own electrons and holes, was searched.", "structures_and_vibrations": "B3LYP-D4 in PySCF, in a C-PCM continuum of water with SMD's radii (but at least 2 Å for metals), then converged the lowest candidates, followed each saddle downhill to both its ends by relaxations in short steps, and gave the vibrations, by differences of its forces. Its basis is def2-SVP on H to F, and def2-TZVP on heavier atoms without the main groups' f functions, with diffuse functions on N, chalcogens and halogens. Every structure, vibration and energy here is from DFT or beyond. ", "energies": "Final energies are single points by PySCF, in the def2-TZVPD basis with density fitting, in SMD's continuum of water at 25 °C, with SMD18's radii for Br and I and at least 2 Å for each metal. Elements past Kr have def2's scalar-relativistic core potentials, and there is no other relativity, no spin–orbit coupling and no counterpoise correction. The second continuum is C-PCM, with 1.2 times the van der Waals radii (1.32 Å for H, and at least 2.4 Å for metals) and no surface tensions. The values in a vacuum are on the same structures. There most ions with two or more negative charges don't bind their last electrons, which only the basis holds in. CCSD(T) is a composite estimate of its basis limit in a vacuum, with ωB97M-V's solvation energy added: Hartree–Fock in quadruple zeta, MP2's correlation extrapolated from triple and quadruple zeta (both by PySCF), and Psi4's DLPNO-CCSD(T) less its local MP2 in triple zeta, with its normal cut-offs, but for a tight one on pairs and looser ones on triples. The bases are jun-cc-pV(n+d)Z for H, B to F and Al to Cl, cc-pwCVnZ for the d block, and aug-cc-pwCVnZ less its highest diffuse shell for the heavier p block, with core potentials from Cu on. The d block's outer cores and the heavier p block's d shells are correlated, and other cores are frozen. On 14 small reactions of ours, the local approximation was 0.014 eV (0.6% of their mean size) from canonical CCSD(T) on average, and at most 0.04 eV (3%), and bound every complex a little too weakly.", "charges_and_bond_orders": "Charges, Wiberg's bond orders (both in intrinsic atomic orbitals) and frontier levels are ωB97M-V's in SMD. Atoms are numbered by their lines in that point's own structure, and angles are in degrees.", "free_energies": "A free energy adds to each method's energy the zero-point and thermal terms of a rigid rotor and harmonic oscillator, with Grimme's free-rotor entropy for soft modes, at 1 mol/L. Each state is the lowest arrangement that was found for it, with no symmetry number or entropy of conformers, so values are for one bond. Changes of conformer and of hydrogen bonds, the moves of protons away from an intermediate's centre or within the reactants' and products' complexes, and a metal's uptake of water are all taken to be fast.", "barriers_and_rates": "The barrier is the largest rise in free energy along the path, from the separate reactants, their complex, or any intermediate that is reached before that rise's top. B3LYP-D4, with estimated thermal terms, judges which minima off the path are so reached. But where such a minimum seemed deep enough to raise the barrier, and its way in lay within about 30 kJ/mol of that top, ωB97M-V at 25 °C settles it for all methods. Every method's barrier is along the path that is lowest by ωB97M-V, which needn't be its own lowest. Rates are Eyring's, with no tunnelling or recrossing. The continuum is that of pure water at 25 °C at every temperature, which is a rough stand-in for a hot or concentrated bath, and its own entropy is counted in the energy. Bringing molecules together costs a gas's entropy here, so a barrier from the separate reactants probably grows too fast with temperature, by roughly 15 kJ/mol in 100 K, and these rates give no reliable activation energy."}, "known_errors": "These calculations missed their check against measurements, in every method. On 31 measured rates of molecules in water, ωB97M-V's barriers are 13 kJ/mol (17%) off on average, which is over a hundredfold in rate. It orders 49 of 53 clearly different pairs of molecules' rates rightly, but its differences are about as far off as the measured ones are large. Against 19 etch rates of Si, Ge and their compounds, each taken as one site's barrier, it's 27 kJ/mol (30%) off, and orders only 16 of 21 clear pairs rightly, so it doesn't predict selectivities. Its 22 activation energies are 30 kJ/mol (51%) too low on average. No molecule tested an oxidation, fluoride's attack on Si, or any bond of Si or Ge but Si–O, and nothing tested HfO₂, ZrO₂, a low-k film or any III–V compound but AlN. For Si–Si and Si–H bonds, ωB97M-V's barriers are 4 kJ/mol (5%) off on average against five etch rates of silicon, in baths with no oxidant. In our own tests, three new searches in place of the one, with an earlier and less thorough way of following them up, moved 102 barriers by 4 kJ/mol (6%) on average, 13 of them by over 10, and by at most 26. Converging and vibrating the structures again in a triple-zeta basis on every atom moved 21 smaller cases' barriers by 1.2 kJ/mol (1.4%) on average, and by at most 4. The forces leave out the grid's response. Adding it, on a finer grid, moved 34 structures' free energies by 0.3 kJ/mol on average (0.4% of a typical barrier), and by at most 3.", "separate_reactants": {"about": "The zero of every level is the cluster alone at 1 mol/L, and the etchant together with its waters at 1 mol/L, each in the continuum. The etchant's waters are arranged as in a further search, for forms with fewer hydrogen bonds, whose softer vibrations lower the free energy. ", "cluster": {"centre": "Si2", "centre's_charge": 0.2, "centre's_neighbours": [{"atoms": "Si2–H7", "group": "H, which leaves", "length_ang": 1.489, "bond_order": 0.96, "charge": -0.11}, {"atoms": "Si2–Si1", "group": "SiH₃", "length_ang": 2.347, "bond_order": 1.01, "charge": 0.4, "angle_from_the_leaving_atom": 110}, {"atoms": "Si2–Si3", "group": "SiH₃", "length_ang": 2.348, "bond_order": 1.01, "charge": 0.4, "angle_from_the_leaving_atom": 110}, {"atoms": "Si2–H8", "group": "H", "length_ang": 1.489, "bond_order": 0.96, "charge": -0.11, "angle_from_the_leaving_atom": 108}], "highest_filled_eV": -9.796, "lowest_empty_eV": 1.121}, "etchant_with_its_waters": {"molecules": "HO₂⁻ + 3 H₂O", "highest_filled_eV": -8.871, "imaginary_modes_counted_as_real_per_cm": ["54i"]}}, "mechanism": "associative: the centre takes a new group, and the bond breaks afterwards", "lowest_path_found": [{"point": "the reactants' complex", "molecules": "Si₃H₈ + HO₂⁻ + 3 H₂O", "free_energy_at_25_C_kJ_per_mol": {"ωB97M-V": 35.9, "PBE0-D3(BJ)": 39.7, "r²SCAN-D4": 35.3, "LC-ωPBE-D3(BJ)": 41.8, "CCSD(T)": 41.5, "ωB97M-V in C-PCM": 34.1}, "energy_without_thermal_terms_by_ωB97M-V_kJ_per_mol": -29.7, "centre": "Si2", "centre's_charge": 0.22, "centre's_neighbours": [{"atoms": "Si2–H4", "group": "H, which leaves", "length_ang": 1.485, "bond_order": 0.96, "charge": -0.12}, {"atoms": "Si2–Si1", "group": "SiH₃", "length_ang": 2.338, "bond_order": 1.0, "charge": 0.41, "angle_from_the_leaving_atom": 111}, {"atoms": "Si2–Si3", "group": "SiH₃", "length_ang": 2.341, "bond_order": 1.0, "charge": 0.4, "angle_from_the_leaving_atom": 111}, {"atoms": "Si2–H13", "group": "H", "length_ang": 1.498, "bond_order": 0.93, "charge": -0.15, "angle_from_the_leaving_atom": 105}], "imaginary_modes_counted_as_real_per_cm": ["6i"]}, {"point": "saddle 1", "what": "Between the two ends of its descents, Si2–O5 forms.", "unstable_mode_per_cm": "77i", "that_mode_mostly_changes": ["Si2–O5"], "free_energy_at_25_C_kJ_per_mol": {"ωB97M-V": 42.3, "PBE0-D3(BJ)": 46.5, "r²SCAN-D4": 41.5, "LC-ωPBE-D3(BJ)": 50.7, "CCSD(T)": 49.6, "ωB97M-V in C-PCM": 37.8}, "energy_without_thermal_terms_by_ωB97M-V_kJ_per_mol": -28.8, "centre": "Si2", "centre's_charge": 0.3, "centre's_neighbours": [{"atoms": "Si2–H4", "group": "H, which leaves", "length_ang": 1.539, "bond_order": 0.82, "charge": -0.24}, {"atoms": "Si2–Si1", "group": "SiH₃", "length_ang": 2.344, "bond_order": 0.99, "charge": 0.37, "angle_from_the_leaving_atom": 98}, {"atoms": "Si2–Si3", "group": "SiH₃", "length_ang": 2.351, "bond_order": 0.97, "charge": 0.36, "angle_from_the_leaving_atom": 95}, {"atoms": "Si2–O5", "group": "O(O)", "length_ang": 2.195, "bond_order": 0.2, "charge": -0.54, "hydrogen_bonds_accepted": 2, "angle_from_the_leaving_atom": 177}, {"atoms": "Si2–H13", "group": "H", "length_ang": 1.488, "bond_order": 0.93, "charge": -0.14, "angle_from_the_leaving_atom": 98}]}, {"point": "intermediate 1", "what": "an adduct", "molecules": "Si₃H₉O₂⁻ + 3 H₂O", "free_energy_at_25_C_kJ_per_mol": {"ωB97M-V": 34.1, "PBE0-D3(BJ)": 38.9, "r²SCAN-D4": 33.1, "LC-ωPBE-D3(BJ)": 44.2, "CCSD(T)": 40.3, "ωB97M-V in C-PCM": 27.5}, "energy_without_thermal_terms_by_ωB97M-V_kJ_per_mol": -35.3, "centre": "Si2", "centre's_charge": 0.36, "centre's_neighbours": [{"atoms": "Si2–H4", "group": "H, which leaves", "length_ang": 1.499, "bond_order": 0.9, "charge": -0.17}, {"atoms": "Si2–Si1", "group": "SiH₃", "length_ang": 2.345, "bond_order": 0.98, "charge": 0.35, "angle_from_the_leaving_atom": 118}, {"atoms": "Si2–Si3", "group": "SiH₃", "length_ang": 2.357, "bond_order": 0.95, "charge": 0.34, "angle_from_the_leaving_atom": 124}, {"atoms": "Si2–O5", "group": "O(O)", "length_ang": 1.984, "bond_order": 0.3, "charge": -0.53, "hydrogen_bonds_accepted": 2, "angle_from_the_leaving_atom": 86}, {"atoms": "Si2–H13", "group": "H", "length_ang": 1.564, "bond_order": 0.77, "charge": -0.27, "angle_from_the_leaving_atom": 94}]}, {"point": "saddle 2", "what": "Between the two ends of its descents, Si2–H4 breaks and H17 moves from O6 to H4.", "unstable_mode_per_cm": "998i", "that_mode_mostly_changes": ["O6–H17", "H4–H17"], "free_energy_at_25_C_kJ_per_mol": {"ωB97M-V": 89.1, "PBE0-D3(BJ)": 78.4, "r²SCAN-D4": 67.5, "LC-ωPBE-D3(BJ)": 93.9, "CCSD(T)": 95.0, "ωB97M-V in C-PCM": 81.9}, "energy_without_thermal_terms_by_ωB97M-V_kJ_per_mol": 28.4, "centre": "Si2", "centre's_charge": 0.56, "centre's_neighbours": [{"atoms": "Si2–H4", "group": "H₂, which leaves", "length_ang": 1.979, "bond_order": 0.23, "charge": -0.28}, {"atoms": "Si2–Si1", "group": "SiH₃", "length_ang": 2.347, "bond_order": 0.95, "charge": 0.35, "angle_from_the_leaving_atom": 80}, {"atoms": "Si2–Si3", "group": "SiH₃", "length_ang": 2.346, "bond_order": 0.95, "charge": 0.35, "angle_from_the_leaving_atom": 81}, {"atoms": "Si2–O5", "group": "O(O)", "length_ang": 1.74, "bond_order": 0.66, "charge": -0.53, "hydrogen_bonds_accepted": 1, "angle_from_the_leaving_atom": 80}, {"atoms": "Si2–H13", "group": "H", "length_ang": 1.511, "bond_order": 0.83, "charge": -0.2, "angle_from_the_leaving_atom": 169}], "other_changing_bonds": [{"atoms": "H4–H17", "length_ang": 0.991, "bond_order": 0.45}, {"atoms": "O6–H17", "length_ang": 1.238, "bond_order": 0.4}]}, {"point": "the products' complex", "molecules": "Si₃H₇O₂⁻ + H₂ + 3 H₂O", "free_energy_at_25_C_kJ_per_mol": {"ωB97M-V": -19.8, "PBE0-D3(BJ)": -9.4, "r²SCAN-D4": -26.2, "LC-ωPBE-D3(BJ)": -8.8, "CCSD(T)": -20.0, "ωB97M-V in C-PCM": -28.7}, "energy_without_thermal_terms_by_ωB97M-V_kJ_per_mol": -56.0, "centre": "Si2", "centre's_charge": 0.69, "centre's_neighbours": [{"atoms": "Si2–H4", "group": "H₂, which leaves", "length_ang": 5.296, "bond_order": 0, "charge": 0.0}, {"atoms": "Si2–Si1", "group": "SiH₃", "length_ang": 2.351, "bond_order": 0.96, "charge": 0.34}, {"atoms": "Si2–Si3", "group": "SiH₃", "length_ang": 2.349, "bond_order": 0.96, "charge": 0.35}, {"atoms": "Si2–O5", "group": "O(O)", "length_ang": 1.678, "bond_order": 0.7, "charge": -0.61, "hydrogen_bonds_accepted": 0}, {"atoms": "Si2–H13", "group": "H", "length_ang": 1.494, "bond_order": 0.91, "charge": -0.15}]}], "barrier": {"at_25_C_kJ_per_mol": {"ωB97M-V": 89.1, "PBE0-D3(BJ)": 78.4, "r²SCAN-D4": 67.5, "LC-ωPBE-D3(BJ)": 93.9, "CCSD(T)": 95.0, "ωB97M-V in C-PCM": 81.9}, "range_over_the_methods_kJ_per_mol": 27.5, "that_range_as_percent_of_ωB97M-V's_barrier": 31, "by_ωB97M-V_it_runs": "from the separate reactants to saddle 2", "its_parts_by_ωB97M-V_kJ_per_mol": {"energy_in_a_vacuum": -38.1, "the_continuum": 66.5, "zero_point_energy": 2.3, "thermal_enthalpy": -4.9, "minus_T_times_entropy": 63.3}, "the_same_rise_by_the_structures'_B3LYP-D4_kJ_per_mol": 97.1}, "rates": [{"celsius": 25, "barrier_by_ωB97M-V_kJ_per_mol": 89.1, "log10_of_the_rate_per_second_with_1_mol_per_L_of_etchant": {"ωB97M-V": -2.8, "PBE0-D3(BJ)": -0.9, "r²SCAN-D4": 1.0, "LC-ωPBE-D3(BJ)": -3.7, "CCSD(T)": -3.8, "ωB97M-V in C-PCM": -1.5}, "log10_of_the_dilute_rate_constant_from_the_separate_reactants_by_ωB97M-V_L_per_mol_s": -2.8}, {"celsius": 80, "barrier_by_ωB97M-V_kJ_per_mol": 100.3, "log10_of_the_rate_per_second_with_1_mol_per_L_of_etchant": {"ωB97M-V": -2.0, "PBE0-D3(BJ)": -0.4, "r²SCAN-D4": 1.2, "LC-ωPBE-D3(BJ)": -2.7, "CCSD(T)": -2.8, "ωB97M-V in C-PCM": -0.9}}], "net_reaction": {"about": "That bond's reaction with the neutral reagent, between separate molecules in the continuum with no explicit water, each at 1 mol/L but for water, which is pure. Against eight measured equilibria, ωB97M-V's net reactions are 28 kJ/mol (109%) too favourable for the four in which HF replaces a borate's OH, and 6 (47%) off on average for the rest.", "smiles": "OO + [SiH3][SiH2][SiH3] >> OO[SiH]([SiH3])[SiH3] + [H][H]", "free_energy_at_25_C_kJ_per_mol": {"ωB97M-V": -27.0, "PBE0-D3(BJ)": -18.3, "r²SCAN-D4": -33.2, "LC-ωPBE-D3(BJ)": -19.9, "CCSD(T)": -27.0, "ωB97M-V in C-PCM": -34.7}, "energy_without_thermal_terms_by_ωB97M-V_kJ_per_mol": -25.4}, "starts_in_the_search": 8151, "series": ["Si–H, with H or SiH₃ on the centre, in which what changes is the number of SiH₃ groups on the centre", "MH–H with two M′H₃ groups, in which what changes is the elements M and M′", "SiH(SiH₃)₂–H with each etchant"], "structures_ang": {"the separate cluster": ["Si 0.111 -1.782 0.814", "Si -0.860 0.305 0.353", "Si 0.521 1.559 -1.073", "H 0.327 -2.533 -0.451", "H 1.427 -1.596 1.481", "H -0.759 -2.597 1.703", "H -2.189 0.105 -0.289", "H -1.071 1.049 1.626", "H -0.070 2.893 -1.359", "H 0.709 0.839 -2.360", "H 1.854 1.757 -0.445"], "the reactants' complex": ["Si -1.569 -0.114 -2.143", "Si -0.500 1.601 -0.966", "Si -1.538 1.949 1.103", "H 0.949 1.321 -0.802", "O -0.128 -0.786 0.467", "O -1.075 -1.714 1.084", "O 1.548 -2.218 -0.885", "O 3.584 -0.837 0.459", "O 1.587 -0.134 2.297", "H -2.366 0.420 -3.286", "H -0.600 -1.088 -2.711", "H -2.526 -0.849 -1.273", "H -0.575 2.867 -1.765", "H -2.536 0.886 1.389", "H -0.552 1.985 2.215", "H -2.272 3.248 1.133", "H -1.928 -1.410 0.731", "H 1.389 -2.038 -1.823", "H 0.844 -1.671 -0.386", "H 2.983 -0.507 1.166", "H 2.972 -1.345 -0.120", "H 1.441 0.800 2.507", "H 0.869 -0.366 1.610"], "saddle 1": ["Si 1.595 0.794 -2.275", "Si 1.277 -1.148 -1.002", "Si 1.579 -0.895 1.315", "H 2.645 -1.804 -1.255", "O -0.681 -0.267 -0.547", "O -1.631 -0.377 -1.646", "O -0.986 2.209 0.352", "O -2.177 -1.408 1.340", "O -2.386 1.127 2.553", "H 0.333 1.304 -2.887", "H 2.571 0.628 -3.390", "H 2.116 1.889 -1.407", "H 0.430 -2.235 -1.564", "H 3.011 -0.580 1.587", "H 1.277 -2.167 2.036", "H 0.767 0.170 1.960", "H -1.310 0.292 -2.277", "H -0.828 1.283 -0.006", "H -0.109 2.526 0.612", "H -1.573 -1.037 0.632", "H -1.667 -2.107 1.776", "H -2.351 0.194 2.248", "H -1.901 1.608 1.846"], "intermediate 1": ["Si 1.821 0.730 -2.261", "Si 1.162 -1.067 -0.907", "Si 1.590 -0.915 1.406", "H 0.375 -2.175 -1.539", "O -0.600 -0.256 -0.489", "O -1.457 -0.169 -1.663", "O -0.627 2.244 0.520", "O -2.353 -1.244 1.304", "O -2.620 1.379 2.321", "H 2.137 0.276 -3.649", "H 3.091 1.305 -1.724", "H 0.862 1.864 -2.391", "H 2.541 -1.775 -1.117", "H 1.672 -2.283 2.000", "H 0.640 -0.142 2.255", "H 2.937 -0.300 1.588", "H -1.553 -1.103 -1.926", "H -0.591 1.343 0.097", "H -0.929 2.838 -0.183", "H -1.659 -0.941 0.658", "H -1.888 -1.833 1.916", "H -2.597 0.434 2.054", "H -1.954 1.792 1.729"], "saddle 2": ["Si -0.439 -1.803 -3.184", "Si -0.636 -0.531 -1.222", "Si -0.262 1.743 -1.661", "H 1.333 -0.567 -1.409", "O -0.205 -1.192 0.330", "O 1.207 -1.279 0.640", "O 1.725 0.999 1.965", "O -1.716 -0.781 2.641", "O -0.245 1.305 3.822", "H 0.544 -1.172 -4.109", "H -1.720 -1.978 -3.931", "H 0.066 -3.170 -2.867", "H -2.093 -0.639 -0.834", "H 0.375 2.400 -0.483", "H -1.500 2.516 -1.972", "H 0.674 1.895 -2.810", "H 1.525 -0.900 -0.495", "H 1.534 0.149 1.476", "H 1.621 1.695 1.298", "H -1.243 -0.058 3.109", "H -1.186 -0.927 1.828", "H 0.509 1.222 3.182", "H 0.132 1.072 4.684"], "the products' complex": ["Si -0.893 1.408 -2.455", "Si -1.932 -0.047 -0.929", "Si -1.629 -2.296 -1.536", "H 3.192 -1.024 -0.013", "O -1.389 0.211 0.638", "O 0.035 -0.178 0.454", "O 1.262 2.116 0.672", "O 2.020 1.289 3.257", "O 0.646 -1.123 2.806", "H -1.669 1.433 -3.726", "H 0.493 0.979 -2.779", "H -0.842 2.797 -1.921", "H -3.389 0.278 -0.855", "H -2.628 -2.702 -2.564", "H -1.803 -3.180 -0.351", "H -0.277 -2.535 -2.105", "H 2.454 -0.845 0.027", "H 0.766 1.237 0.554", "H 0.571 2.794 0.693", "H 1.804 1.687 2.384", "H 1.592 0.405 3.205", "H 0.402 -0.809 1.872", "H 1.213 -1.897 2.674"]}, "run_times": ["search by a learned potential (OrbMol-v2) plus a model of solvation, 4 runs (11 to 23 atoms): 46 to 1,485 s each on 16 vCPUs (AMD EPYC).", "convergence of saddles, with the descents to their ends, by B3LYP-D4 in C-PCM water, in PySCF, 2 runs (23 atoms): 550 to 889 s each on 8 vCPUs (Intel Xeon).", "relaxation of the lowest candidates by B3LYP-D4 in C-PCM water, in PySCF, 3 runs (23 atoms): 319 to 449 s each on 8 vCPUs (AMD EPYC, Intel Xeon).", "vibrations by B3LYP-D4 in C-PCM water, in PySCF, 5 runs (23 atoms): 422 to 564 s each on 16 vCPUs (AMD EPYC, Intel Xeon).", "relaxation of the lowest candidates by B3LYP-D4 in C-PCM water, in PySCF, 5 runs (2 to 13 atoms): 12 to 139 s each on 4 vCPUs (AMD EPYC).", "vibrations by B3LYP-D4 in C-PCM water, in PySCF, 5 runs (2 to 13 atoms): 4 to 278 s each on 4 vCPUs (AMD EPYC).", "search by a learned potential (OrbMol-v2) plus a model of solvation, 2 runs (2 to 4 atoms): 13 to 60 s each on 4 vCPUs (AMD EPYC).", "def2-TZVPD single points in PySCF, in four functionals in SMD water, and in ωB97M-V also in C-PCM and a vacuum, 10 runs (2 to 23 atoms): 5 to 598 s each on 4 vCPUs (AMD EPYC, Intel Xeon)."]}